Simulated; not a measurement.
{"formula": "CsSCN", "space_group": "Pnma", "property": "the elastic constants, and the bulk, shear and Young's moduli", "method": {"name": "small strains, starting from the crystal as relaxed in optB88-vdW", "program": "VASP 6.6.1", "run_in": "optB88-vdW", "as_run": ["VASP strained the relaxed crystal, in optB88-vdW."], "in_general": "The cell is strained slightly along each independent direction, its atoms are relaxed, and the elastic constants are read from the stresses, in the ground state's own method and magnetic order. The moduli are Hill's means for a dense polycrystal at 0 K. They say how a perfect crystal gives at first, and nothing of when it yields or breaks. Our DFT code, VASP or ABINIT gives the forces and stresses, and our own scripts fit the constants to them. Outside our DFT code they also relax the atoms, and they correct VASP's stress for its cutoff."}, "notes": ["VASP strained the relaxed crystal, in optB88-vdW."], "caution": "Some of these results are doubtful; see the notes after them.", "structure": {"cell": {"a": 7.939, "b": 6.207, "c": 8.339}, "sites": [["Cs", "4c", 0.175, 0.25, 0.1084], ["C", "4c", 0.1686, 0.25, 0.5596], ["N", "4c", 0.2839, 0.25, 0.469], ["S", "4c", 0.0136, 0.25, 0.6897]], "relaxed_in": "optB88-vdW", "starting_structure": "a calculated one from the Materials Project"}, "values": {"bulk_modulus_in_GPa": 16, "shear_modulus_in_GPa": 6, "Young's_modulus_in_GPa": 15}, "notes_on_the_results": {"notes": ["Elastic constants in GPa (atoms relaxed under strains of about 1%, x along a and y in the plane of a and b): C₁₁ = 21.5, C₁₂ = 8.4, C₁₃ = 17.9, C₂₂ = 28.7, C₂₃ = 7.1, C₃₃ = 32.5, C₄₄ = 2.8, C₅₅ = 9.5, C₆₆ = 3.9.", "A polycrystal, by Hill's mean: bulk modulus 16.3 GPa, shear modulus 5.7 GPa, Young's modulus 15.2 GPa, Poisson's ratio 0.34. The crystal is so anisotropic that the mean is only a rough guide, since Reuss's and Voigt's bounds put the shear modulus between 4.8 and 6.5 GPa."]}, "run_times": {"this_calculation": ["The learned potential PET-OMat, finite-difference Hessian to precondition DFT's relaxation, 7 runs (16 atoms): 8 to 16 s each on 4 vCPUs (Intel Xeon), summing to 78 s.", "VASP, optB88-vdW relaxation in a fixed cell for the elastic constants, 7 runs (16 atoms, 48 k-points): from 1.8 min (2 steps) to 5.2 min (5 steps) on 32 vCPUs, summing to 27 min.", "Together these used 14 vCPU-hours."]}}